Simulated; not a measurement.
{"formula": "Ca11Fe2N10", "space_group": "Cm", "property": "refractive index and optical absorption", "method": {"name": "r²SCAN by independent particles, moved to HSE06's gap, without excitons, local fields, phonons or spin–orbit coupling", "program": "dft", "known_error": "We have no test on magnets, and in our tests on 54 other crystals with direct gaps over 1.2 eV, it missed the refractive index measured below the gap by 3% on average."}, "notes": ["In a magnet one shift for all transitions is crude, and those within an ion's own shell, which colour many such crystals, are missing.", "HSE06 can open a false gap in a magnetic chalcogenide, pnictide or intermetallic compound of V, Cr, Fe, Co or Ni that is really a metal, or make a real gap far too wide: in one of our tests three times the measured one.", "The onsets share the error of HSE06's gap. In our tests on 44 magnetic insulators of 3d metals, HSE06 missed the measured gap, mostly an edge of absorption, by 0.7 eV on average, and was usually too wide.", "Coordinates of k are in the reciprocal axes of the conventional cell.", "The remaining notes are on the crystal's structure and ground state.", "r²SCAN can choose the wrong magnetic order, or give one to a crystal that really has none."], "caution": "Some of these results are doubtful; see the notes after them.", "structure": {"cell": {"a": 6.299, "b": 10.379, "c": 12.312, "beta": 94.23}, "sites": [["Ca", "2a", 0, 0, 0], ["Ca", "2a", -0.201, 0, 0.6349], ["Ca", "2a", 0.2263, 0, 0.256], ["Ca", "4b", 0.2058, 0.2082, 0.5021], ["Ca", "4b", 0.3261, 0.3067, 0.2484], ["Ca", "4b", 0.4046, 0.1952, 1.0167], ["Ca", "4b", 0.2531, 0.1994, 0.7562], ["Fe", "2a", 0.6388, 0, 0.3856], ["Fe", "2a", 0.5814, 0, 0.8781], ["N", "2a", 0.3119, 0, 0.8886], ["N", "2a", 0.9039, 0, 0.3644], ["N", "4b", 0.1147, 0.1661, 0.1318], ["N", "4b", -0.0391, 0.1978, 0.6321], ["N", "4b", 0.2128, 0.3578, 0.9023], ["N", "4b", 0.5015, 0.1433, 0.3692]], "relaxed_in": "r²SCAN", "starting_structure": "a calculated one from the Materials Project"}, "values": {"refractive_index_at_long_wavelengths": 2.33, "electronic_permittivity": 5.45, "refractive_index_at_589_nm": 2.69, "refractive_index_at_589_nm_by_polarisation": {"along c": 2.47, "perpendicular to the bc plane": 2.75, "along b": 2.83}, "birefringence_at_long_wavelengths": 0.203, "birefringence_at_589_nm": 0.353, "abbe_number": null, "onset_of_direct_absorption_at_1_per_μm_eV": 2.09, "onset_above_band_gap_eV": 0.49, "onset_of_direct_absorption_at_10_per_μm_eV": 2.96, "direct_absorption_at_589_nm_per_μm": 1.5, "efficiency_of_an_ideal_solar_cell_0.5_μm_thick_by_direct_absorption_percent": 18.7}, "ground_state": {"method": "r²SCAN", "program": "dft", "energy_above_hull_meV_per_atom": 38, "magnetic_order": "ferrimagnetic", "kind_of_order_is_decided_in_this_method": false}, "notes_on_the_results": {"notes": ["Every transition is moved up by 0.79 eV, which makes the least direct gap 1.60 eV, as in HSE06. That is also its band gap.", "The transition across r²SCAN's least direct gap, at the zone-boundary point k = (0, 1, 0), is weak: its Kane energy 2|p|²/m is 0.03 eV, as a mean over polarisations. The first transition at that point whose mean Kane energy is 1 eV or more lies 2.78 eV higher.", "Direct absorption that is under 1 per μm, but can still matter in a thick piece, begins at the least direct gap of 1.60 eV.", "The polarisations' onsets lie close together: their spread, from where one reaches 1 per μm to where all do, is 0.03 eV.", "Up to 9 eV, the mean ε₂, smoothed by 0.1 eV, has peaks of 4.7 at 3.7 eV and 6.5 at 5.1 eV.", "Light of 589 nm lies above the direct gap, so the index there is the real part of a complex one, which we haven't tested and which can change fast with the wavelength. The mean index rises by 0.1870 from 656 to 486 nm, for an Abbe number of 9.0, which doesn't count, since the crystal absorbs at or near those wavelengths.", "Sunlight (AM1.5G) offers 25.4 mA/cm² above the band gap of 1.60 eV, of which a film 500 nm thick on a mirror, with no reflection at its front, absorbs 15.8. With only the radiative loss of a perfect absorber with that gap, a film's efficiency would be 18.7%.", "The remaining notes are on the crystal's structure and ground state.", "The crystal's relaxation moved far from the starting structure.", "The magnetic order is undecided, since the lowest states are too close to rank with confidence. Its opposed Fe moments are equal, as in an antiferromagnet, and it counts as ferrimagnetic only because no symmetry relates their sites.", "The gap depends on the order: in r²SCAN and on the same k-points, another state, with a net moment of 4.0 μB per formula unit, has a gap that is 0.06 eV narrower.", "Without a U, the gap in r²SCAN of a compound with moments on an open d shell can be several times too narrow."]}, "run_times": {"this_property": ["HSE06 single point with band energies (23 atoms, 24 k-points, bands at 2 k-points, spin-polarised): 94 s on 16 vCPUs (AMD EPYC).", "r²SCAN single point with independent-particle optics (23 atoms, 96 k-points, 24-point k-mesh for the optics, 242 bands, k·p interpolation between the k-points, spin-polarised): 2.0 min on 16 vCPUs (AMD EPYC).", "r²SCAN single point with independent-particle optics (23 atoms, 96 k-points, 1 k-point for the optics, 97 empty bands, spin-polarised): 1.9 min on 16 vCPUs (AMD EPYC).", "Together these used 87 vCPU-minutes."]}}